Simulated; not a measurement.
{"formula": "BaYAlSe4", "space_group": "P2_1/m", "property": "Bader charges", "method": {"name": "r²SCAN+rVV10, with Bader's analysis of the density", "program": "our DFT code", "known_error": "In our tests on over 100 crystals, our DFT code's and VASP's mean charges of an element differed by 0.01 e in the median, and by about 0.3 e at most, in perchlorates, where our DFT code's match a calculation with all the electrons."}, "notes": ["A Bader charge is not an oxidation state: in a salt it's usually smaller, and in an alloy it also counts how the atoms share the space.", "Our own script averages the atoms' charges, and gives any maximum of the density on a bond between two like atoms of a non-metal or metalloid to those atoms.", "The remaining notes are on the crystal's structure and ground state.", "The gap in r²SCAN+rVV10 is typically 20 to 30% too narrow, by our tests."], "values": {"mean_charges_e": {"Ba": 1.5, "Y": 1.99, "Al": 2.25, "Se": -1.43}, "mean_basin_volumes_Å3": {"Ba": 27.6, "Y": 15.9, "Al": 5.5, "Se": 36.1}}, "structure": {"cell": {"a": 6.741, "b": 6.951, "c": 8.671, "beta": 107.77}, "sites": [["Ba", "2e", 0.2454, 0.25, 0.0595], ["Y", "2e", 0.2265, 0.25, 0.5544], ["Al", "2e", 0.7703, 0.25, 0.6762], ["Se", "2e", 0.5531, 0.25, 0.4098], ["Se", "2e", 0.5766, 0.25, 0.86], ["Se", "4f", 0.012, 0.508, 0.7207]], "relaxed_in": "r²SCAN+rVV10", "starting_structure": "a calculated one from the Alexandria database"}, "ground_state": {"method": "r²SCAN+rVV10", "program": "our DFT code", "energy_above_hull_meV_per_atom": 64, "magnetic_order": "none"}, "run_times": {"this_property": ["Our DFT code, r²SCAN+rVV10 single point with Bader charges (14 atoms, 96 k-points): 12 s on 16 vCPUs (AMD EPYC)."]}}